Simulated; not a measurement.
{"material": "amorphous C₅₄Si₃₈H₈ at 2.134 g/cm³", "family": "covalent amorphous films", "design": {"base": "C", "second": "H", "second_percent": 8, "third": "Si", "third_percent": 38, "fourth": null, "fourth_percent": 0, "packing": 82}, "nominal_atomic_percent": {"C": 54.0, "H": 8.0, "Si": 38.0}, "method": "One cell of this glass, which learned potentials quenched from the melt and DFT then relaxed. One cell's values scatter about the glass's. Springs hindered gas molecules from forming while it was hot, and where there is Si they also hinder any O from bonding to C or H. The density is an input. So fast a quench leaves far more dangling bonds than a real film has, and the composition may really crystallise or unmix. VASP then calculated the cells in r²SCAN+rVV10 at one k-point, without spin. A cell counts as relaxed if no force is over 0.15 eV/Å. A learned potential proposes how the ions follow a strain or a field, and directions in which it slides are pinned. That can leave one cell's modulus a fifth too high. The moduli are Voigt's averages, an upper bound. Neighbours are counted within 0.4 Å of the sum of their covalent radii but not across four-membered rings, and their means are over the atoms other than hydrogen. The mean bond length averages each kind of bond's median, and leaves out bonds to hydrogen. The formation energy is from the elements' crystals and molecules, whose runs had their own cutoff and k-meshes, with no correction. The electrons' responses are plain r²SCAN's. The spectrum is of independent electrons on a finer mesh, with the empty bands raised by HSE06's shift. The index is at 633 nm, from ε∞ in a finite field, with that spectrum's dispersion. A defect's absorption can pull a cell's index below √ε∞.", "check_against_measurements": {"summary": "Against measurements on deposited films, at their measured densities, this method's mean error, and its root-mean-square error in a change, were: Young's modulus 15% high and 31% (9 cases, and 4 with no value); index 31% high and 76% (10 cases, and 7 with no value); dielectric constant κ 4% low and 23% (13 cases, and 1 with no value). Over amorphous materials of all sorts, they were 1% high and 2% for 50 bond lengths, and 1% high and 13% for 53 coordination numbers. The index did no better than predicting no change. No formation energy or thermal conductivity was compared.", "properties": {"Young's modulus": {"bar": "missed, with an error in a change of 31%, against a bar of 22% and 143% for predicting no change", "least_change_taken_as_resolved": "37%"}, "dielectric constant κ": {"bar": "missed, with an error in a change of 23%, against a bar of 15% and 40% for predicting no change", "least_change_taken_as_resolved": "27%"}, "mean bond length": {"bar": "missed, with an error in a change of 2.7% among films, against a bar of 2% and 22% for predicting no change", "least_change_taken_as_resolved": "4%"}, "mean coordination number": {"bar": "missed, with an error in a change of 13% (15% among films), against a bar of 10% and 69% for predicting no change", "least_change_taken_as_resolved": "17%"}}, "failed": {"refractive index": "an error in a change of 76%, against a bar of 3.5% and 18% for predicting no change"}}, "atoms_in_the_cell": {"C": 57, "H": 8, "Si": 40}, "density_g_per_cm3": 2.134, "youngs_modulus_gpa": 143.024, "mean_coordination": 3.691, "mean_bond_length_angstrom": 1.847, "formation_energy_ev_per_atom": 0.345, "pressure_gpa": -1.993, "bulk_modulus_gpa": 80.565, "shear_modulus_gpa": 59.389, "failures": [], "structure_from_the_learned_potential": {"cubic_cell_side_angstrom": 11.222, "positions_angstrom": {"C": [[4.492, 9.594, 0.098], [11.095, 4.736, 6.251], [4.27, 1.62, 4.196], [9.507, 6.777, 9.27], [7.716, 8.727, 7.773], [2.633, 3.894, 5.546], [3.377, 0.378, 4.022], [3.925, 6.937, 8.066], [7.213, 5.937, 5.904], [6.92, 10.684, 5.681], [0.086, 8.767, 3.703], [6.198, 8.625, 7.473], [6.813, 0.967, 5.343], [6.196, 4.207, 11.08], [10.669, 8.621, 1.024], [8.877, 9.636, 3.352], [4.304, 10.417, 3.115], [3.935, 9.045, 10.174], [10.894, 5.202, 0.599], [1.87, 2.447, 2.476], [1.22, 10.747, 6.304], [5.449, 7.041, 1.487], [1.65, 10.984, 1.57], [9.913, 8.889, 4.246], [3.839, 9.242, 5.808], [3.631, 5.697, 10.824], [8.566, 6.354, 5.588], [5.276, 3.543, 5.946], [4.343, 0.423, 6.951], [10.244, 7.354, 8.034], [11.099, 0.855, 3.917], [8.66, 3.918, 1.847], [10.428, 5.624, 3.566], [7.538, 9.594, 0.741], [2.928, 7.7, 3.24], [5.847, 10.705, 3.022], [1.277, 7.468, 6.102], [5.984, 5.095, 3.55], [8.442, 3.408, 4.848], [4.31, 6.435, 6.646], [2.387, 8.54, 2.064], [4.645, 4.887, 3.309], [6.018, 8.006, 4.274], [1.76, 3.528, 1.934], [7.007, 1.851, 2.185], [1.185, 6.105, 9.008], [8.887, 11.086, 2.955], [2.774, 6.031, 0.775], [9.484, 0.696, 6.52], [9.84, 9.11, 5.774], [6.332, 7.382, 10.142], [0.15, 7.803, 0.214], [8.397, 6.966, 2.307], [11.151, 8.597, 8.29], [2.569, 8.668, 10.16], [9.739, 0.931, 3.252], [0.745, 5.702, 3.485]], "H": [[8.992, 5.845, 8.978], [10.744, 4.156, 0.316], [10.738, 9.365, 8.95], [4.023, 0.639, 7.97], [5.339, 3.58, 10.835], [2.237, 3.001, 6.048], [6.898, 4.15, 10.242], [1.239, 0.319, 0.728]], "Si": [[9.32, 7.079, 3.931], [10.988, 6.34, 10.364], [5.383, 10.061, 6.605], [3.345, 10.064, 1.531], [0.325, 6.153, 7.276], [6.974, 9.622, 4.102], [3.94, 4.603, 6.815], [1.621, 0.788, 3.118], [1.27, 5.207, 1.61], [4.022, 3.462, 4.426], [7.291, 11.15, 1.823], [5.977, 1.211, 3.583], [9.025, 7.763, 6.737], [5.929, 7.223, 6.075], [2.949, 10.87, 5.805], [1.14, 4.72, 5.024], [1.284, 7.429, 4.168], [8.571, 10.318, 6.574], [9.677, 4.842, 5.166], [5.191, 1.704, 5.939], [3.033, 7.778, 6.561], [0.366, 9.16, 6.537], [3.886, 6.365, 2.274], [8.664, 2.542, 3.011], [3.012, 5.573, 9.084], [7.115, 3.433, 1.279], [2.026, 7.795, 0.433], [6.021, 8.621, 0.437], [11.079, 0.491, 5.663], [5.086, 8.081, 8.928], [8.832, 8.695, 1.656], [6.751, 4.348, 5.145], [9.528, 5.451, 1.927], [6.606, 6.763, 2.871], [0.729, 9.439, 2.161], [5.475, 5.991, 11.15], [4.252, 8.761, 4.07], [1.593, 7.952, 8.878], [7.948, 7.908, 9.455], [8.382, 1.794, 5.713]]}}, "structure_relaxed_by_dft": {"cubic_cell_side_angstrom": 11.222, "positions_angstrom": {"C": [[4.497, 9.614, 0.097], [11.071, 4.732, 6.248], [4.274, 1.614, 4.215], [9.477, 6.725, 9.26], [7.726, 8.735, 7.78], [2.644, 3.899, 5.562], [3.368, 0.349, 4.022], [3.865, 6.973, 8.1], [7.234, 5.966, 5.891], [6.908, 10.684, 5.697], [0.085, 8.714, 3.716], [6.194, 8.624, 7.487], [6.809, 0.982, 5.346], [6.156, 4.23, 11.07], [10.661, 8.624, 0.987], [8.888, 9.65, 3.359], [4.29, 10.418, 3.124], [3.932, 9.067, 10.171], [10.902, 5.15, 0.605], [1.921, 2.424, 2.444], [1.216, 10.735, 6.306], [5.454, 7.074, 1.514], [1.631, 10.951, 1.577], [9.923, 8.939, 4.27], [3.858, 9.233, 5.814], [3.624, 5.723, 10.855], [8.566, 6.35, 5.605], [5.291, 3.552, 5.955], [4.326, 0.426, 6.973], [10.232, 7.317, 8.027], [11.086, 0.843, 3.931], [8.618, 3.935, 1.809], [10.446, 5.608, 3.557], [7.557, 9.605, 0.7], [2.935, 7.681, 3.263], [5.857, 10.697, 3.025], [1.29, 7.457, 6.128], [6.004, 5.106, 3.562], [8.428, 3.405, 4.819], [4.319, 6.43, 6.666], [2.406, 8.494, 2.046], [4.656, 4.901, 3.327], [6.038, 7.998, 4.292], [1.851, 3.503, 1.875], [7.012, 1.834, 2.143], [1.172, 6.084, 9.023], [8.887, 11.096, 2.952], [2.835, 5.965, 0.792], [9.478, 0.722, 6.552], [9.832, 9.131, 5.783], [6.319, 7.411, 10.16], [0.112, 7.774, 0.152], [8.418, 6.97, 2.282], [11.14, 8.569, 8.289], [2.54, 8.769, 10.137], [9.732, 0.957, 3.216], [0.785, 5.657, 3.484]], "H": [[8.94, 5.81, 8.939], [10.73, 4.096, 0.342], [10.724, 9.345, 8.943], [4.023, 0.653, 7.998], [5.291, 3.617, 10.789], [2.285, 2.988, 6.072], [6.859, 4.192, 10.222], [1.194, 0.286, 0.744]], "Si": [[9.409, 7.114, 3.86], [10.948, 6.287, 10.362], [5.378, 10.072, 6.633], [3.334, 10.065, 1.529], [0.317, 6.14, 7.283], [6.985, 9.635, 4.117], [3.955, 4.611, 6.781], [1.601, 0.775, 3.127], [1.27, 5.176, 1.615], [4.026, 3.447, 4.408], [7.276, 11.14, 1.804], [5.992, 1.211, 3.586], [9.023, 7.785, 6.743], [5.922, 7.261, 6.1], [2.944, 10.862, 5.814], [1.125, 4.666, 5.023], [1.298, 7.393, 4.197], [8.568, 10.337, 6.586], [9.661, 4.835, 5.139], [5.181, 1.699, 5.948], [3.052, 7.775, 6.556], [0.364, 9.155, 6.547], [3.915, 6.369, 2.319], [8.647, 2.539, 2.967], [2.981, 5.541, 9.058], [7.095, 3.409, 1.227], [1.978, 7.874, 0.374], [6.024, 8.634, 0.437], [11.069, 0.504, 5.675], [5.074, 8.09, 8.941], [8.851, 8.704, 1.63], [6.762, 4.337, 5.129], [9.532, 5.439, 1.911], [6.627, 6.781, 2.885], [0.707, 9.39, 2.141], [5.51, 6.039, 11.184], [4.268, 8.761, 4.074], [1.557, 7.935, 8.919], [7.96, 7.911, 9.469], [8.375, 1.814, 5.735]]}}, "run_times": ["melt and quenches on learned NEPs in LAMMPS, and an anneal on PET-MAD-S 1.6, 6 runs (104 to 109 atoms): 4,660 to 5,238 s each on 4 vCPUs (AMD EPYC).", "r²SCAN+rVV10 relaxation in VASP, 6 runs (104 to 109 atoms): 551 to 1,712 s each on 16 vCPUs (AMD EPYC, Intel Xeon).", "r²SCAN response to a field in VASP, with no result, 2 runs: 116 to 117 s each on 16 vCPUs (AMD EPYC).", "r²SCAN+rVV10 elastic constants in VASP, 6 runs (104 to 109 atoms): 1,016 to 1,944 s each on 16 vCPUs (AMD EPYC).", "HSE06 levels in VASP, 4 runs (105 to 109 atoms): 116 to 176 s each on 16 vCPUs (AMD EPYC).", "r²SCAN optical spectrum in VASP, 4 runs (105 to 109 atoms): 286 to 774 s each on 16 vCPUs (AMD EPYC, Intel Xeon).", "r²SCAN response to a field in VASP, 2 runs (105 to 109 atoms): 2,015 to 3,706 s each on 16 vCPUs (AMD EPYC).", "r²SCAN response to a field in VASP (again, by damped steps, as the Born charges had missed their sum rule), with no result: 8,854 s on 16 vCPUs (AMD EPYC).", "r²SCAN+rVV10 force constants in VASP, 2 runs (105 to 109 atoms): 635 to 1,051 s each on 16 vCPUs (AMD EPYC).", "r²SCAN response to a field in VASP (again, by damped steps, as the Born charges had missed their sum rule) (109 atoms): 3,862 s on 16 vCPUs (AMD EPYC)."]}